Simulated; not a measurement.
{"formula": "Ba(VO)2(AsO4)2", "space_group": "Cc", "property": "relaxed structure and formation energy", "method": {"name": "r²SCAN+U (U = 1 eV on V)", "program": "dft", "known_error": "On oxides and halides with a U in our tests, it missed measured formation enthalpies by 0.03 eV per atom and volumes by 1% on average. Its competing phases and elements may have used any of our builds. Put on one zero, their energies agreed within 0.13 meV per atom in nine of ten, but about one magnetic run in fifty ended in another state."}, "notes": ["A learned potential took the relaxation's first steps, and DFT finished it. No distortion of lower symmetry was looked for, except any that an order of spins or orbitals brings, so the crystal may be unstable against one.", "The hull is built from a list of measured and predicted phases of these elements, in the same method. Most of those were relaxed by a learned potential and then loosely by DFT, which in a few left the potential's cell as it was.", "The energies of the metals with a U, and of O₂, F₂ and Cl₂, each have a shift that is fitted to measured formation enthalpies.", "A label such as Ba1 counts that element's sites, in the structure's order.", "The formation energy is relative to bcc Ba, V's fitted energy, black As (not its usual form) and O₂'s fitted energy.", "In our tests on six oxides and oxyhalides of Ti or V with one d electron, the gap in r²SCAN with a U was 0.1 to 0.7 eV too narrow in three, but about 0.8 too wide in the three whose measured gaps are only 0.1 to 0.2 eV.", "r²SCAN+U can choose the wrong magnetic order, or give one to a crystal that really has none.", "A U can give moments to a compound with one d electron that really has none, as it does the metal SrVO₃, and VO₂, whose ions really pair."], "caution": "Some of these results are doubtful; see the notes after them.", "structure": {"cell": {"a": 25.945, "b": 4.662, "c": 18.251, "beta": 134.56}, "sites": [["Ba", "4a", 0, 0.1335, 0], ["Ba", "4a", 0.2438, 0.3208, 0.4992], ["V", "4a", 0.0476, 0.4675, 0.3746], ["V", "4a", 0.1746, 0.2727, 0.725], ["V", "4a", 0.3253, 0.2184, 0.7733], ["V", "4a", 0.4473, 0.0202, 0.1205], ["As", "4a", 0.0768, 0.0104, 0.269], ["As", "4a", 0.1921, 0.2261, 0.1104], ["As", "4a", 0.3073, 0.2804, 0.3842], ["As", "4a", 0.4206, 0.4694, 0.2274], ["O", "4a", 0.0149, 0.1886, 0.1581], ["O", "4a", 0.0371, 0.3, 0.7583], ["O", "4a", 0.0423, 0.3297, 0.4492], ["O", "4a", 0.0978, 0.4279, 0.6455], ["O", "4a", 0.1056, 0.2013, 0.3715], ["O", "4a", 0.1415, 0.0454, 0.1206], ["O", "4a", 0.1472, 0.337, 0.9897], ["O", "4a", 0.1552, 0.0579, 0.803], ["O", "4a", 0.2238, 0.4722, 0.6853], ["O", "4a", 0.2376, 0.4763, 0.3488], ["O", "4a", 0.2602, 0.0214, 0.1437], ["O", "4a", 0.2755, 0.023, 0.8107], ["O", "4a", 0.3457, 0.4458, 0.7015], ["O", "4a", 0.352, 0.1868, 0.5059], ["O", "4a", 0.3581, 0.4639, 0.3752], ["O", "4a", 0.3867, 0.2806, 0.1224], ["O", "4a", 0.4005, 0.0526, 0.8518], ["O", "4a", 0.4541, 0.1629, 0.048], ["O", "4a", 0.4587, 0.215, 0.7369], ["O", "4a", 0.484, 0.3018, 0.3401]], "relaxed_in": "r²SCAN+U (U = 1 eV on V)", "before_relaxation": {"source": "a calculated one from the Materials Project", "space_group": "Cc", "cell": {"a": 26.402, "b": 4.74, "c": 18.645, "beta": 134.79}, "sites": [["Ba", "4a", 0, 0.125, 0], ["Ba", "4a", 0.2453, 0.3626, 0.4995], ["V", "4a", 0.0497, 0.4749, 0.3749], ["V", "4a", 0.1751, 0.2744, 0.7254], ["V", "4a", 0.3255, 0.2242, 0.7743], ["V", "4a", 0.4478, 0.0248, 0.1226], ["As", "4a", 0.0779, 0.0194, 0.2694], ["As", "4a", 0.193, 0.2229, 0.1128], ["As", "4a", 0.3075, 0.2721, 0.3846], ["As", "4a", 0.4224, 0.4732, 0.2293], ["O", "4a", 0.0169, 0.1999, 0.1584], ["O", "4a", 0.0366, 0.2862, 0.7601], ["O", "4a", 0.0442, 0.3206, 0.4481], ["O", "4a", 0.0967, 0.4274, 0.6414], ["O", "4a", 0.1093, 0.218, 0.3722], ["O", "4a", 0.1419, 0.0488, 0.1236], ["O", "4a", 0.1479, 0.3261, 0.9912], ["O", "4a", 0.1559, 0.0657, 0.8035], ["O", "4a", 0.2244, 0.4692, 0.6855], ["O", "4a", 0.2372, 0.4689, 0.3482], ["O", "4a", 0.262, 0.0213, 0.1469], ["O", "4a", 0.2758, 0.0351, 0.8123], ["O", "4a", 0.3468, 0.4339, 0.7014], ["O", "4a", 0.3523, 0.1845, 0.507], ["O", "4a", 0.3582, 0.4509, 0.3743], ["O", "4a", 0.3862, 0.2827, 0.1231], ["O", "4a", 0.4035, 0.0686, 0.8587], ["O", "4a", 0.4549, 0.1768, 0.051], ["O", "4a", 0.4616, 0.2145, 0.7377], ["O", "4a", 0.4834, 0.2989, 0.3414]]}}, "values": {"formation_energy_eV_per_atom": -2.198, "energy_above_hull_meV_per_atom": 6, "band_gap_eV": 2.21, "gap_is_direct": false, "least_direct_gap_eV": 2.23, "density_g_per_cm3": 4.64, "volume_Å3_per_atom": 13.11, "magnetic_order": "antiferromagnetic", "kind_of_order_is_decided_in_this_method": false, "net_moment_μB_per_formula_unit": 0.0, "dimensions_of_bonding": 3, "is_polar": true, "nearest_neighbours_Å": {"V–O": 1.59, "As–O": 1.67, "Ba–O": 2.62}, "neighbours": {"Ba1": "12 O at 2.64 to 3.39 Å [distorted BaO₁₂ cuboctahedron; 4 more O at 3.98 to 4.07 Å]", "Ba2": "8 O at 2.62 to 3.25 Å [5 more O at 3.84 to 3.89 Å]", "V1, V2, V3 and V4": "6 O (1 at 1.59 to 1.60 and 5 at 1.98 to 2.23 Å) [VO₆ octahedron, uneven bonds, angles 76 to 108°]", "As1, As2, As3 and As4": "4 O at 1.67 to 1.72 Å [AsO₄ tetrahedron, angles 102 to 116°]", "O1, O5, O6, O7, O10, O11, O13, O14, O15 and O20": "1 As at 1.67 to 1.70 Å, 1 V at 1.98 to 2.07 Å (As–O–V 122 to 135°) and 1 Ba at 2.62 to 2.87 Å", "O2, O9, O12 and O19": "1 As at 1.71 to 1.72 Å and 2 V at 2.05 to 2.23 Å", "O3 and O18": "1 V at 1.60 Å and 2 Ba at 2.86 to 3.12 Å", "O4": "1 V at 1.59 Å and 2 Ba at 2.87 and 3.30 Å", "O8 and O16": "1 As at 1.69 Å, 1 V at 2.01 to 2.07 Å (As–O–V 123 to 131°) and 1 Ba at 3.11 to 3.25 Å", "O17": "1 V at 1.59 Å and 1 Ba at 2.83 Å"}, "shortest_distances_of_other_pairs_Å": {"V–V": 3.36, "Ba–As": 3.47, "Ba–V": 3.77}, "lowest_mixture_of_other_formulas": [{"formula": "BaV(AsO4)2", "space_group": "C2/m", "share_of_atoms": 0.4, "formation_energy_eV_per_atom": -2.136, "structure_is_from": "Alexandria"}, {"formula": "V2O2(AsO4)", "space_group": "P2_12_12_1", "share_of_atoms": 0.3, "formation_energy_eV_per_atom": -2.12, "structure_is_from": "the Materials Project"}, {"formula": "BaVO2(AsO4)", "space_group": "P2_1/c", "share_of_atoms": 0.3, "formation_energy_eV_per_atom": -2.38, "structure_is_from": "the Materials Project"}], "energy_above_that_mixture_meV_per_atom": 6}, "notes_on_the_results": {"notes": ["The lowest orders that were compared lie within 1 meV per magnetic atom of each other, so in this method the crystal would order only below about 10 K, if at all, unless other pairs of spins couple more strongly.", "Through its 12 O, Ba1 shares faces with 2 Ba, edges with 4 V, and corners with 4 V and 4 As. Through its 8 O, Ba2 shares edges with 2 V and 3 As, and corners with 4 V and 2 As. Through their 6 O, V1 and V3 each share edges with 2 Ba and 1 V, and corners with 1 Ba and 5 As. Through their 6 O, V2 and V4 each share edges with 1 Ba and 1 V, and corners with 3 Ba and 5 As. Through their 4 O, As1, As3 and As4 each share an edge with 1 Ba, and corners with 1 Ba and 5 V. Through its 4 O, As2 shares corners with 3 Ba and 5 V.", "The BaV(AsO₄)₂ in the mixture lies 9 meV per atom below a measured form, which is in space group P2_1/c (COD 2002810).", "No other structure of this formula was found to lie lower.", "The magnetic order is undecided, since the lowest states are too close to rank with confidence.", "The gap depends on the order: in r²SCAN+U and on the same k-points, another state, with a net moment of 0.5 μB per formula unit, has a gap that is 0.14 eV narrower.", "Occupations of the d shells' natural orbitals, out of 1 for each spin, with U = 1 eV on V: V1, majority 0.99, 0.37, 0.30, 0.29, 0.21 and minority 0.32, 0.23, 0.21 × 2, 0.08; V2, majority 0.99, 0.37, 0.30, 0.29, 0.21 and minority 0.32, 0.23, 0.21, 0.20, 0.07; V3, majority 0.99, 0.37, 0.30, 0.29, 0.21 and minority 0.32, 0.23, 0.22, 0.21, 0.08; V4, majority 0.99, 0.37, 0.30, 0.29, 0.21 and minority 0.32, 0.23, 0.21, 0.20, 0.07.", "The electrons with a U may settle in several states, and this is the lowest that a search found in this cell.", "The band gap is indirect, from a point near k = (0.56, 0.19, −0.37) to a point near k = (0.82, 0.46, 0.02). The least direct gap lies at a point near k = (0.89, 0.44, 0). Here k is in the reciprocal axes of the conventional cell."]}, "run_times": {"relaxation_and_ground_state": ["The learned potential PET-OMat, first guess at the structure, which DFT may not use (60 atoms): 21 s on 4 vCPUs (AMD EPYC).", "r²SCAN+U single point, 79 runs: from 14 s (60 atoms, 12 k-points, light settings) to 8.1 min (60 atoms, 81 k-points, spin-polarised) on 16 vCPUs, summing to 60 min.", "r²SCAN+U search for the lowest filling of the orbitals (60 atoms, 3 k-points, spin-polarised, light settings): 5.5 min on 4 vCPUs (Intel Xeon).", "r²SCAN+U search for the lowest filling of the orbitals (60 atoms, 5 k-points, spin-polarised, light settings): 71 s on 16 vCPUs (Intel Xeon).", "r²SCAN+U relaxation (60 atoms, 12 k-points, spin-polarised, 6 steps): 3.0 min on 16 vCPUs (Intel Xeon).", "r²SCAN+U single point with band energies, 2 runs (60 atoms, 81 k-points, spin-polarised): 4.5 min (bands at 101 k-points) and 4.6 min (bands at 80 k-points) on 16 vCPUs (AMD EPYC).", "Together these used 20 vCPU-hours."]}}